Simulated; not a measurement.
{"formula": "MgZn7Se8", "space_group": "F-43m", "property": "a dopant's or impurity's charge states, levels and formation energy", "of": {"defect": "Sb on Zn's site", "site": ["Zn", "4b", 0.5, 0.5, 0.5]}, "series": ["Guests on Zn's site in MgZn7Se8 (F-43m)", "Sb on Zn's site in different crystals"], "results": {"r²SCAN": {"method": {"name": "r²SCAN supercell at one k-point, searched from several starting structures in PBEsol, corrected for its size, and set against HSE06's band edges, with the energies of the states that are stable or nearly so from a larger supercell of 128 atoms", "program": "VASP 6.6.1 for the supercells and the alignment of the band edges, and our DFT code for the host's permittivities, gap in HSE06 and competing phases, with our own scripts for the search, the relaxations and the size correction", "known_error": "As it's run here, against 16 measured levels of s and p elements on a site (12 in Si or Ge), this method was 0.09 eV off on average, or 7% of the gap (34% at worst), where guessing mid-gap is 31% off. That passed our mark. It gave no value for 2 more. The tests of the method as it's run here weren't blind: the calculation, and our rules for which values count, were refined after results on those cases had been seen, though nothing was fitted to them. Formation energies were checked only for 8 interstitial 3d metals in Si, and were 0.43 eV (16%) from measured ones on average, and mostly too low.", "formation_energies": "They are VASP's, all raised by 0.05 eV, which is our DFT code's difference from it on single points at a charge of +1, each with its own elements. That is because VASP's PAW files here are lighter."}, "values": {"host_band_gap_in_HSE06_eV": 2.5, "stable_charges": [2, 1, 0, -1], "transition_levels": [{"charges": "+2/+1", "above_valence_band_eV": 0.36, "below_conduction_band_eV": 2.13}, {"charges": "+1/0", "above_valence_band_eV": 1.94, "below_conduction_band_eV": 0.55}, {"charges": "0/-1", "above_valence_band_eV": 2.41, "below_conduction_band_eV": 0.08}], "formation_energy_with_fermi_level_at_valence_band_top_eV": {"+3": -0.03, "+2": -0.17, "+1": 0.19, "0": 2.13, "-1": 4.54}, "formation_energy_with_fermi_level_in_mid_gap_eV": 1.44, "growth_for_these_energies": {"favours_the_defect": "most", "chemical_potentials_from_elements_at_0_K_eV": {"Sb": 0.0, "Zn": -1.21}, "in_equilibrium_with": ["the phases into which the crystal would decompose, in its place", "elemental Sb", "solid MgSb₂Se₄ (structure by analogy)", "solid ZnSe from the Materials Project", "solid MgSe from the Materials Project"]}, "unpaired_electrons": {"+2": 1, "+1": 0, "0": 1, "-1": 0}, "capture_of_a_carrier": {"charge_before": 0, "captures": "hole", "zero_phonon_line_eV": 1.94, "relaxation_energy_eV": 0.59, "mean_phonon_energy_meV": 14, "huang_rhys_factor": 43.6, "classical_barrier_to_nonradiative_capture_eV": 0.77, "emission_peak_if_radiative_eV": 1.35, "emission_width_at_300_K_eV": 0.42}}, "bader_charges": {"method": "Bader's partition of r²SCAN's density in our DFT code, on VASP's structures and spins, in units of e. They are usually much smaller than formal charges.", "by_the_cell's_charge": {"+2": {"guest": 1.08, "atom_that_it_replaces": 0.84, "nearest_neighbours": [{"element": "Se", "count": 4, "mean_charge": -0.69, "in_the_perfect_crystal": -0.84}]}, "+1": {"guest": 1.01, "atom_that_it_replaces": 0.84, "nearest_neighbours": [{"element": "Se", "count": 4, "mean_charge": -0.78, "in_the_perfect_crystal": -0.84}]}, "0": {"guest": 0.7, "atom_that_it_replaces": 0.84, "nearest_neighbours": [{"element": "Se", "count": 4, "mean_charge": -0.81, "in_the_perfect_crystal": -0.84}]}, "−1": {"guest": 0.5, "atom_that_it_replaces": 0.84, "nearest_neighbours": [{"element": "Zn", "count": 1, "mean_charge": 0.66, "in_the_perfect_crystal": 0.84}, {"element": "Se", "count": 3, "mean_charge": -0.83, "in_the_perfect_crystal": -0.84}]}}}, "second_code": {"method": "Our DFT code repeated the stable states in r²SCAN as single points on VASP's structures and spins, with its own PAW files and its own energies of the elements. It then searched each for a lower electronic state, with the spin free and the atoms held. The structures, the band edges, any change in a larger supercell and any hydrogen-like estimate are taken from the first calculation, so those aren't checked.", "levels_above_valence_band": {"(+2/+1)": {"VASP_eV": 0.36, "dft_eV": 0.36, "difference_as_percent_of_the_gap": 0.1}, "(+1/0)": {"VASP_eV": 1.94, "dft_eV": 1.95, "difference_as_percent_of_the_gap": 0.4}, "(0/−1)": {"VASP_eV": 2.41, "dft_eV": 2.41, "difference_as_percent_of_the_gap": -0.1}}, "formation_energy_from_the_elements_in_mid_gap": {"VASP_eV": 2.6, "dft_eV": 2.65, "difference_as_percent": 2.0}, "search_by_charge": {"+2": "It found no state more than 0.05 eV lower.", "+1": "It found no state more than 0.05 eV lower.", "0": "It found no state more than 0.05 eV lower.", "−1": "It found no state more than 0.05 eV lower."}}, "g0w0": {"method": "Our DFT code ran G₀W₀ from r²SCAN, without spin–orbit coupling, on the host's own cell, with a k-mesh of 2×2×2, and on the defect's closed shells, with the supercell's 64 sites and one k-point. A closed shell's quasiparticle gives the level with the atoms held, and our own code corrects that for the cell's size, taking its charge as a point. VASP's energy of the relaxation that follows is added where an electron leaves, and subtracted where one arrives. A level that takes several electrons at once is the mean of its steps. These levels weren't converged in the cell's size or checked against measurements, and a d or f level can depend strongly on the functional from which G₀W₀ starts.", "host's_gap_eV": 2.88, "levels": {"(+2/+1)": {"r²SCAN's_level_as_percent_of_HSE06's_gap": 14, "G₀W₀'s_level_above_its_valence_band_eV": 0.52, "as_percent_of_its_gap": 18, "steps": [{"from_charge": 1, "to_charge": 2, "G₀W₀'s_level_with_the_atoms_held_eV": 0.26, "r²SCAN's_relaxation_energy_eV": 0.32, "change_in_a_larger_supercell_eV": -0.06}]}, "(+1/0)": {"r²SCAN's_level_as_percent_of_HSE06's_gap": 78, "G₀W₀'s_level_above_its_valence_band_eV": 2.22, "as_percent_of_its_gap": 77, "steps": [{"from_charge": 1, "to_charge": 0, "G₀W₀'s_level_with_the_atoms_held_eV": 2.96, "r²SCAN's_relaxation_energy_eV": 0.81, "change_in_a_larger_supercell_eV": 0.07}]}, "(0/−1)": {"r²SCAN's_level_as_percent_of_HSE06's_gap": 97, "G₀W₀'s_level_above_its_valence_band_eV": 2.6, "as_percent_of_its_gap": 90, "steps": [{"from_charge": -1, "to_charge": 0, "G₀W₀'s_level_with_the_atoms_held_eV": 1.65, "r²SCAN's_relaxation_energy_eV": 0.86, "further_fall_to_the_orientation_as_found_eV": 0.07, "note": "That relaxation is to the final state as relaxed again from its copy nearest the initial structure. The further fall is probably an artefact of this supercell and its k-point. It enters the level as a relaxation does, since the larger supercell's change counts from the orientation as found.", "change_in_a_larger_supercell_eV": 0.02}]}}}}, "HSE06": {"method": {"name": "HSE06 supercell at one k-point, with the atoms relaxed from where r²SCAN left them after a search in PBEsol, and corrected for its size, with r²SCAN's changes of energy in a larger supercell of 128 atoms", "program": "Our DFT code, after the semilocal runs in VASP 6.6.1, with our own scripts for the search, the relaxations and the size correction", "known_error": "As it's run here, against 18 measured levels of s and p elements on a site (13 in Si or Ge), this method was 0.08 eV off on average, or 9% of the gap (36% at worst), and mostly too high, where guessing mid-gap is 32% off. That passed our mark. The tests of the method as it's run here weren't blind: the calculation, and our rules for which values count, were refined after results on those cases had been seen, though nothing was fitted to them."}, "values": {"host_band_gap_eV": 2.5, "stable_charges": [2, 1, 0, -1], "transition_levels": [{"charges": "+2/+1", "above_valence_band_eV": 0.37, "below_conduction_band_eV": 2.13}, {"charges": "+1/0", "above_valence_band_eV": 1.97, "below_conduction_band_eV": 0.53}, {"charges": "0/-1", "above_valence_band_eV": 2.44, "below_conduction_band_eV": 0.06}]}}, "DD-RSH-CAM": {"method": {"name": "DD-RSH-CAM supercell at one k-point, with the atoms relaxed from where r²SCAN left them after a search in PBEsol, and corrected for its size, with r²SCAN's changes of energy in a larger supercell of 128 atoms", "program": "Our DFT code, after the semilocal runs in VASP 6.6.1, with our own scripts for the search, the relaxations and the size correction", "known_error": "As it's run here, against 16 measured levels of s and p elements on a site (13 in Si or Ge), this method was 0.10 eV off on average, or 10% of the gap (42% at worst), and mostly too high, where guessing mid-gap is 31% off. That passed our mark. It gave no value for 2 more. The tests of the method as it's run here weren't blind: the calculation, and our rules for which values count, were refined after results on those cases had been seen, though nothing was fitted to them."}, "values": {"host_band_gap_eV": 3.2, "stable_charges": [3, 2, 1, 0, -1], "transition_levels": [{"charges": "+3/+2", "above_valence_band_eV": 0.34, "below_conduction_band_eV": 2.86}, {"charges": "+2/+1", "above_valence_band_eV": 0.74, "below_conduction_band_eV": 2.46}, {"charges": "+1/0", "above_valence_band_eV": 2.3, "below_conduction_band_eV": 0.9}, {"charges": "0/-1", "above_valence_band_eV": 2.86, "below_conduction_band_eV": 0.34}], "capture_of_a_carrier": {"charge_before": 0, "captures": "hole", "zero_phonon_line_eV": 2.3, "relaxation_energy_eV": 0.61, "mean_phonon_energy_meV": 15, "huang_rhys_factor": 39.9, "classical_barrier_to_nonradiative_capture_eV": 1.17, "emission_peak_if_radiative_eV": 1.69, "emission_width_at_300_K_eV": 0.42}}}}, "formation_energy_from_the_elements_in_mid_gap": {"about": "The guest comes from its element at 0 K, and any atom that it replaces returns to its own, so no compound limits their chemical potentials. The Fermi level is in the middle of HSE06's gap, and each method has its own lowest charge there. The elements have r²SCAN's structures and magnetic orders in each method, but for weak moments and moves worth under 0.05 eV, and any change that r²SCAN found in a larger supercell is added in each. Unless it's noted otherwise, the r²SCAN and rev-vdW-DF2 values are VASP's, shifted by our DFT code's difference from it on single points in r²SCAN. The HSE06 value comes from the same code and supercells as its levels, with no dispersion forces. The rev-vdW-DF2 value comes from single points in VASP on r²SCAN's structures and spins, at each charge within 0.5 eV of the lowest in r²SCAN. HSE06's and rev-vdW-DF2's formation energies haven't been checked against measurements.", "r²SCAN": {"program": "VASP, shifted towards our DFT code", "charge": 1, "energy_eV": 2.65}, "HSE06": {"program": "our DFT code", "charge": 1, "energy_eV": 2.86, "by_charge_with_fermi_level_at_valence_band_top_eV": {"+2": 1.25, "+1": 1.61, "0": 3.58, "−1": 6.02}}, "rev-vdW-DF2": {"program": "VASP, shifted towards our DFT code", "charge": 1, "energy_eV": 2.35}, "agreement": {"on_the_sign": "they agree", "spread_eV": 0.51, "spread_as_percent_of_the_mean_size": 19}}, "explaining_quantities": {"about": "These are for the first supercell, and the charges that came out stable, except those whose energy is only an estimate. Each functional relaxes from the last one's structure, and stops once it's predicted to gain under 8 meV more (16 in r²SCAN, after its first step), so distances may be a few hundredths of an Å off its own minimum, or still the last one's. One k-point can split bonds that should be equal, by as much as 6% for a soft centre in a narrow gap, and so a splitting of that size doesn't show a real distortion. A guest's move off its site may be false too. Orbitals are Kohn–Sham ones at the supercell's one k-point, which misses the band edges, and count from that functional's own valence-band top with no correction for the cell's charge, so they aren't transition levels. The nearest atoms needn't all be bonded.", "host_band_edges_on_r²SCAN's_structure_with_the_mean_potentials_aligned": {"r²SCAN": {"valence_band_top_eV": 0.0, "conduction_band_bottom_eV": 1.95}, "HSE06": {"valence_band_top_eV": -0.34, "conduction_band_bottom_eV": 2.16}}, "host_static_permittivity_in_r²SCAN_principal_values": [9.2, 9.2, 9.2], "r²SCAN": {"moments_and_shares": "within VASP's atomic spheres", "nearest_atoms_of_the_replaced_atom_Å": {"Se": [2.47, 2.47, 2.47, 2.47]}, "by_charge": {"+2": {"nearest_atoms_Å": {"Se": [2.66, 2.67, 2.67, 2.67]}, "guest_off_its_site_Å": 0.01, "largest_move_of_a_host_atom_Å": 0.2, "the_cell's_moment_μB": 1, "moment_on_the_guest_μB": 0.09, "highest_filled_orbital": {"eV": 0.17, "percent_on_the_guest": 17}, "lowest_empty_orbital": {"eV": 0.64, "percent_on_the_guest": 18}}, "+1": {"no_atom_moved_in_this_functional": true, "nearest_atoms_Å": {"Se": [2.72, 2.76, 2.76, 2.76]}, "guest_off_its_site_Å": 0.13, "largest_move_of_a_host_atom_Å": 0.35, "the_cell's_moment_μB": 0, "highest_filled_orbital": {"eV": 0.36, "percent_on_the_guest": 16}, "lowest_empty_orbital": {"eV": 2.3, "percent_on_the_guest": 40}}, "0": {"nearest_atoms_Å": {"Se": [2.73, 2.73, 2.73, 3.24]}, "guest_off_its_site_Å": 0.8, "largest_move_of_a_host_atom_Å": 0.41, "the_cell's_moment_μB": 1, "moment_on_the_guest_μB": 0.31, "highest_filled_orbital": {"eV": 1.34, "percent_on_the_guest": 43}, "lowest_empty_orbital": {"eV": 2.31, "percent_on_the_guest": 48}}, "-1": {"nearest_atoms_Å": {"Zn": [2.59], "Se": [2.75, 2.76, 2.78]}, "guest_off_its_site_Å": 0.79, "largest_move_of_a_host_atom_Å": 0.95, "the_cell's_moment_μB": 0, "highest_filled_orbital": {"eV": 1.2, "percent_on_the_guest": 33}, "lowest_empty_orbital": {"eV": 2.71, "percent_on_the_guest": 22}}}}, "HSE06": {"moments_and_shares": "Hirshfeld's and Voronoi's, in our DFT code", "nearest_atoms_of_the_replaced_atom_Å": {"Se": [2.47, 2.47, 2.47, 2.47]}, "by_charge": {"+2": {"nearest_atoms_Å": {"Se": [2.65, 2.66, 2.66, 2.66]}, "guest_off_its_site_Å": 0.0, "largest_move_of_a_host_atom_Å": 0.19, "the_cell's_moment_μB": 1, "moment_on_the_guest_μB": 0.09, "highest_filled_orbital": {"eV": 0.35, "percent_on_the_guest": 15}, "lowest_empty_orbital": {"eV": 1.17, "percent_on_the_guest": 15}}, "+1": {"nearest_atoms_Å": {"Se": [2.69, 2.75, 2.75, 2.75]}, "guest_off_its_site_Å": 0.14, "largest_move_of_a_host_atom_Å": 0.33, "the_cell's_moment_μB": 0, "highest_filled_orbital": {"eV": 0.55, "percent_on_the_guest": 14}, "lowest_empty_orbital": {"eV": 2.91, "percent_on_the_guest": 39}}, "0": {"nearest_atoms_Å": {"Se": [2.72, 2.72, 2.73, 3.17]}, "guest_off_its_site_Å": 0.79, "largest_move_of_a_host_atom_Å": 0.4, "the_cell's_moment_μB": 1, "moment_on_the_guest_μB": 0.56, "highest_filled_orbital": {"eV": 1.48, "percent_on_the_guest": 44}, "lowest_empty_orbital": {"eV": 2.82, "percent_on_the_guest": 46}}, "-1": {"nearest_atoms_Å": {"Zn": [2.62], "Se": [2.73, 2.75, 2.8]}, "guest_off_its_site_Å": 0.78, "largest_move_of_a_host_atom_Å": 0.92, "the_cell's_moment_μB": 0, "highest_filled_orbital": {"eV": 1.32, "percent_on_the_guest": 34}, "lowest_empty_orbital": {"eV": 3.3, "percent_on_the_guest": 20}}}}, "DD-RSH-CAM": {"moments_and_shares": "Hirshfeld's and Voronoi's, in our DFT code", "nearest_atoms_of_the_replaced_atom_Å": {"Se": [2.47, 2.47, 2.47, 2.47]}, "by_charge": {"+3": {"nearest_atoms_Å": {"Se": [2.52, 2.52, 2.52, 2.53]}, "guest_off_its_site_Å": 0.02, "largest_move_of_a_host_atom_Å": 0.18, "the_cell's_moment_μB": 0, "highest_filled_orbital": {"eV": -0.31, "percent_on_the_guest": 0}, "lowest_empty_orbital": {"eV": 1.77, "percent_on_the_guest": 18}}, "+2": {"nearest_atoms_Å": {"Se": [2.64, 2.65, 2.65, 2.65]}, "guest_off_its_site_Å": 0.0, "largest_move_of_a_host_atom_Å": 0.18, "the_cell's_moment_μB": 1, "moment_on_the_guest_μB": 0.09, "highest_filled_orbital": {"eV": 0.48, "percent_on_the_guest": 15}, "lowest_empty_orbital": {"eV": 1.73, "percent_on_the_guest": 16}}, "+1": {"nearest_atoms_Å": {"Se": [2.68, 2.74, 2.74, 2.74]}, "guest_off_its_site_Å": 0.16, "largest_move_of_a_host_atom_Å": 0.33, "the_cell's_moment_μB": 0, "highest_filled_orbital": {"eV": 0.7, "percent_on_the_guest": 15}, "lowest_empty_orbital": {"eV": 3.44, "percent_on_the_guest": 40}}, "0": {"nearest_atoms_Å": {"Se": [2.73, 2.73, 2.73, 3.19]}, "guest_off_its_site_Å": 0.83, "largest_move_of_a_host_atom_Å": 0.4, "the_cell's_moment_μB": 1, "moment_on_the_guest_μB": 0.56, "highest_filled_orbital": {"eV": 1.61, "percent_on_the_guest": 44}, "lowest_empty_orbital": {"eV": 3.32, "percent_on_the_guest": 47}}, "-1": {"nearest_atoms_Å": {"Zn": [2.66], "Se": [2.74, 2.76, 2.78, 3.32]}, "guest_off_its_site_Å": 0.8, "largest_move_of_a_host_atom_Å": 0.81, "the_cell's_moment_μB": 0, "highest_filled_orbital": {"eV": 1.57, "percent_on_the_guest": 37}, "lowest_empty_orbital": {"eV": 3.89, "percent_on_the_guest": 28}}}}}, "structure": {"host": {"relaxed_in": "r²SCAN", "relaxed_by": "our DFT code", "cell": {"a": 11.404}, "sites": [["Mg", "4a", 0, 0, 0], ["Zn", "4b", 0.5, 0.5, 0.5], ["Zn", "24g", 0.0001, 0.25, 0.25], ["Se", "16e", 0.128, 0.128, 0.128], ["Se", "16e", 0.6251, 0.6251, 0.6251]], "starting_structure": "an ordered model of a disordered alloy, made by putting other elements into a structure from the Materials Project or the Crystallography Open Database and relaxing it with the learned potential PET-OMat"}, "defect_in_r²SCAN": {"supercell_vectors_Å": [[0.0, 11.404, 0.0], [-11.404, 0.0, 0.0], [0.0, 0.0, 11.404]], "the_16_nearest_atoms_from_the_guest_by_charge_Å": {"+2": [["Se", -1.54, -1.54, 1.53], ["Se", 1.54, 1.54, 1.54], ["Se", 1.54, -1.54, -1.54], ["Se", -1.54, 1.54, -1.54], ["Zn", 2.93, 2.93, -0.07], ["Zn", 0.06, 2.93, -2.94], ["Zn", 2.93, 0.06, -2.94], ["Zn", -0.06, 2.95, 2.94], ["Zn", -2.94, 2.94, 0.05], ["Zn", 2.95, -0.06, 2.94], ["Zn", 2.95, -2.94, 0.05], ["Zn", -2.95, 0.06, 2.94], ["Zn", 0.06, -2.95, 2.94], ["Zn", -2.94, -0.06, -2.95], ["Zn", -0.06, -2.94, -2.95], ["Zn", -2.95, -2.95, -0.07]], "+1": [["Se", -1.58, -1.58, 1.56], ["Se", 1.51, -1.73, -1.54], ["Se", -1.73, 1.51, -1.54], ["Se", 1.52, 1.52, 1.73], ["Zn", 2.83, 2.83, 0.06], ["Zn", -0.08, 2.82, -2.85], ["Zn", 2.82, -0.08, -2.85], ["Zn", -0.12, 2.86, 3.01], ["Zn", 2.85, -3.02, 0.1], ["Zn", -3.02, 2.85, 0.1], ["Zn", 2.86, -0.12, 3.01], ["Zn", -3.02, -0.13, -2.88], ["Zn", -0.13, -3.02, -2.88], ["Zn", -2.98, -0.03, 2.96], ["Zn", -0.03, -2.98, 2.95], ["Zn", -2.98, -2.98, 0.0]], "0": [["Se", 1.18, 1.18, 2.16], ["Se", -2.16, 1.18, -1.18], ["Se", 1.18, -2.17, -1.18], ["Se", -1.87, -1.87, 1.87], ["Zn", -0.48, 2.46, -2.46], ["Zn", 2.46, 2.46, 0.48], ["Zn", 2.46, -0.48, -2.46], ["Se", 0.99, 3.77, -1.0], ["Se", 3.77, 0.99, -0.99], ["Se", 0.99, 0.99, -3.78], ["Zn", 2.45, -0.51, 3.41], ["Zn", -0.51, 2.45, 3.41], ["Zn", -3.41, 2.45, 0.51], ["Zn", 2.45, -3.41, 0.51], ["Zn", -3.41, -0.52, -2.45], ["Zn", -0.51, -3.41, -2.45]], "-1": [["Zn", -0.39, 1.73, 1.88], ["Se", -1.32, -2.13, 1.13], ["Se", -1.49, 1.03, -2.09], ["Se", 2.1, 1.14, 1.42], ["Se", 1.68, -2.18, -1.95], ["Zn", -2.78, 2.36, -0.47], ["Zn", -2.74, -0.64, 2.5], ["Zn", 3.18, 2.26, -0.42], ["Zn", 0.21, 2.28, -3.35], ["Se", -1.36, 3.73, 0.96], ["Zn", 3.24, -0.69, 2.47], ["Se", -1.34, 0.81, 3.89], ["Se", -4.05, 0.87, 1.03], ["Zn", 0.26, -3.51, 2.44], ["Zn", -2.68, -0.66, -3.38], ["Se", 1.68, 3.59, -1.87]]}}}, "notes": {"on all the methods": ["Charges from +3 to −1 were calculated, in a supercell of 64 atoms whose images lie 11.4 Å apart. There, at one mean-value k-point, away from Γ, VASP relaxed 88 defect structures with PBEsol, and then, with r²SCAN, the best at each charge that the defect held. A relaxation stops, often at its first step in the second functional, once it is predicted to gain under 4 meV more in the first or 8 meV in the second (16 after its first step), and that gain is counted. One that runs out of steps may have up to 50 meV left. The size correction (after Kumagai and Oba) uses a static permittivity of 9.2. Of the structures in PBEsol, 44 began from random distortions on the reported site, at charges of +3, +2, +1, 0 and −1. Where PBEsol left other forms near the best there, the lowest few were relaxed in r²SCAN too. Last, five in PBEsol began from the best structure of a nearby charge. That stage, with its finds carried to nearby charges, lowered the first supercell's own state by 0.19 eV at −1. Since the first supercell's size can decide between close structures, two more of them, at charges of 0 and −1, were relaxed in r²SCAN in a larger one too. No clearly lower state came of that. Each of two sites of Zn had its own search through the charges. The numbers here are for the site Zn1, on which the defect costs least in r²SCAN, to within 0.05 eV, at a charge of 0.", "The levels on the other site are only for information, and are from r²SCAN's energies in the first supercell, counted from HSE06's valence-band top. On Zn2 it costs 0.09 eV more in mid-gap, and has (+2/+1) at 0.42 eV; (+1/0) at 1.85 eV; (0/−1) at 2.42 eV.", "Only the nearest neighbours are listed, so longer bonds may be left out.", "An element's sites are numbered in the order in which the structure lists them.", "Every value leaves out spin–orbit coupling, which in r²SCAN narrows the host's gap by 0.12 eV (6%).", "The host was relaxed with its symmetry kept. On a coarser k-mesh that both codes took, VASP's gap with the supercell's PAW files differs from our DFT code's in HSE06 by −0.019 eV (−0.7%), and in DD-RSH-CAM by −0.023 eV (−0.7%).", "DD-RSH-CAM's share of exact exchange comes from the electronic permittivity in r²SCAN, and wasn't made self-consistent. Fitted to the screening in the random-phase approximation on r²SCAN's bands, its inverse range is 1.22 Å⁻¹.", "The search can still miss a lower structure. In 91 settled defects of a random sample, twelve further random starting structures at each charge that they held lowered the least energy at some Fermi level by over 0.1 eV in 11, in r²SCAN's first supercell. The median of those falls was 0.4 eV (17% of the gap), and the largest 1.9 eV. Counting unstable charges too, 27 of 424 states fell by over 0.1 eV. This record's values include no such further random structures.", "At a charge of −1, the stage with random starts replaced the search's earlier state, for a gain of under 0.5 eV. That earlier state may not have gone on to any larger supercell or hybrid, where it could be the lower. ", "To scale any error here, 0.1 eV is 4% of this crystal's gap in HSE06. The tests and other runs of ours that the methods' notes cite mostly used earlier builds of the programs."], "on r²SCAN": ["Aligned by the mean electrostatic potential, HSE06's valence-band top lies 0.34 eV below r²SCAN's, and its conduction-band bottom 0.20 eV above r²SCAN's, whose gap is 1.95 eV with the supercell's settings. Unless it is said below, a deep level stays put while those edges move, so its depth changes by that edge's shift.", "With r²SCAN, VASP also relaxed the states that are stable or nearly so in a larger supercell, of 128 atoms whose images lie 16.1 Å apart, and corrected them likewise. That changed their energies by +0.17 eV at +3, +0.09 eV at +2, +0.03 eV at +1, +0.10 eV at 0 and +0.12 eV at −1. The results include those changes, while the structures and the relaxation that follows a capture are the first cell's. Any other charge takes the change of the nearest one that was repeated. Counting from the valence-band top, the first cell alone gave (+2/+1) at 0.42 eV; (+1/0) at 1.87 eV; (0/−1) at 2.39 eV.", "At a charge of +2, with one unpaired electron and 85% of the atoms' spin on four Se and one Sb, it has 4 Se at 2.67 Å, where Zn had 4 Se at 2.47 Å. At a charge of +1, it has 4 Se at 2.72 to 2.76 Å, where Zn had 4 Se at 2.47 Å. At a charge of 0, with one unpaired electron and 58% of the atoms' spin on one Sb, it has 4 Se at 2.73 to 3.24 Å, where Zn had 4 Se at 2.47 Å, and lies 0.8 Å off the site. At a charge of −1, it has 1 Zn at 2.59 Å and 3 Se at 2.75 to 2.78 Å, where Zn had 4 Se at 2.47 Å (of which 1 Se is now 3.37 Å away), and lies 0.8 Å off the site, and one Zn atom has moved 0.9 Å towards the defect's site.", "These energies put the crystal 8 meV per atom above its competing phases of other formulas, which is within the functional's error, so it is taken as level with them, which narrows the chemical potentials' range or fixes them.", "At a charge of 0 the defect can capture a hole from the valence-band top, which frees 1.94 eV. The atoms then move, by 7.9 amu^½ Å in mass-weighted distance, and give 0.59 eV to phonons, so the emission peaks at 1.35 eV. Of that relaxation, 0.06 eV is the correction for the cell's size, mostly for the ions' polarisation beyond it. The motion and its forces are only those within the cell. By the forces that set off that motion, the phonons' mean energy is 14 meV, and so the Huang–Rhys factor is 44. That makes the band 0.21 eV wide at half its height in the cold, and 0.42 eV at 300 K. The two states' parabolas cross 0.77 eV up, which is the classical barrier to capture without light. Any error in HSE06's gap passes into these energies. Stiff modes rule the phonons' mean energy, so the Huang–Rhys factor is a lower bound. In our tests of an earlier version of this method in GaN, emission peaks were 0.15 to 0.9 eV too low, or 4 to 26% of its gap.", "With the Fermi level less than 0.08 eV above the valence-band top its energy is below zero, so it would form until it had pushed the Fermi level back.", "The size correction reaches 1.9 eV in the first supercell, so the energy at a charge of +3 is less sure. The level (0/−1) lies inside r²SCAN's own conduction band, and would leave the gap if it moved with that edge to HSE06's. The level (0/−1) lies so near the conduction-band bottom that the charge −1 may not be stable. HSE06 often makes so wide a gap too narrow, by a few tenths of an eV or, in the widest, by over 2 eV, so levels may lie further from one edge or both than is given, and one just inside the true gap may be missed. The edges' error also passes into the formation energies of charged states, and of those with a shallow or localised carrier.", "The chemical potentials rest on energies at 0 K in r²SCAN, by our DFT code, of the elements, the host and any competing phases, each relaxed within its symmetry and searched for lower magnetic states in small cells. Those phases were picked from lists of known and predicted crystals by earlier calculations and learned potentials' estimates, so one may have been missed. Unmeasured cells that seem to be only the host with a little of the guest weren't counted.", "The potentials depend on a compound of which our lists have no measured structure. If it isn't really so stable, the defect would usually cost less."], "on HSE06": ["Our DFT code then relaxed the perfect cell and five of the defect's structures in HSE06, on the same lattice. The perfect cell's atoms hardly moved. The valence-band top and the gap of 2.50 eV are HSE06's by our DFT code for the crystal's own cell, whose atoms were relaxed likewise, but on a k-mesh and with its symmetry kept. That hardly changed the gap.", "At each structure's end our DFT code searched for a lower electronic state, with the net spin free. The atoms were held in that search, so it can miss a state that is lower only once they have moved. For the states that count it found none more than 0.03 eV lower.", "With r²SCAN, VASP also relaxed the states that are stable or nearly so in a larger supercell, of 128 atoms whose images lie 16.1 Å apart, and corrected them likewise. That changed their energies by +0.17 eV at +3, +0.09 eV at +2, +0.03 eV at +1, +0.10 eV at 0 and +0.12 eV at −1. HSE06 wasn't run in that cell, and its energies at those charges are given the same changes. Any other charge takes the change of the nearest one that was repeated.", "Counting from the valence-band top, the study from r²SCAN's energies, in the same gap, has (+2/+1) at 0.36 eV; (+1/0) at 1.94 eV; (0/−1) at 2.41 eV.", "At a charge of +2, with one unpaired electron and 80% of the atoms' spin on four Se and one Sb, it has 4 Se at 2.66 Å, where Zn had 4 Se at 2.47 Å. At a charge of +1, it has 4 Se at 2.69 to 2.75 Å, where Zn had 4 Se at 2.47 Å. At a charge of 0, with one unpaired electron and 56% of the atoms' spin on one Sb, it has 4 Se at 2.72 to 3.17 Å, where Zn had 4 Se at 2.47 Å, and lies 0.8 Å off the site. At a charge of −1, it has 1 Zn at 2.62 Å and 3 Se at 2.73 to 2.80 Å, where Zn had 4 Se at 2.47 Å (of which 1 Se is now 3.34 Å away), and lies 0.8 Å off the site, and one Zn atom has moved 0.9 Å towards the defect's site.", "The defect's own relaxation in HSE06 gained 0.01 eV at +3, 0.02 eV at +2, 0.01 eV at +1, 0.01 eV at 0 and 0.02 eV at −1.", "Of that relaxation, 0.08 eV is the correction for the cell's size, mostly for the ions' polarisation beyond it. The motion and its forces are only those within the cell. By the forces that set off that motion, the phonons' mean energy is 14 meV, and so the Huang–Rhys factor is 41. That makes the band 0.22 eV wide at half its height in the cold, and 0.42 eV at 300 K. The two states' parabolas cross 0.81 eV up, which is the classical barrier to capture without light. Any error in HSE06's gap passes into these energies. Stiff modes rule the phonons' mean energy, so the Huang–Rhys factor is a lower bound. This hybrid's light, as it's calculated here, wasn't checked against measurement.", "The level (0/−1) lies so near the conduction-band bottom that the charge −1 may not be stable. HSE06 often makes so wide a gap too narrow, by a few tenths of an eV or, in the widest, by over 2 eV, so levels may lie further from one edge or both than is given, and one just inside the true gap may be missed."], "on DD-RSH-CAM": ["Our DFT code then relaxed the perfect cell and five of the defect's structures in DD-RSH-CAM, on the same lattice. The perfect cell's atoms moved by up to 0.01 Å, which gained 0.02 eV, and the defect's structures were given the same moves beforehand. The valence-band top and the gap of 3.20 eV are DD-RSH-CAM's by our DFT code for the crystal's own cell, whose atoms were relaxed likewise, but on a k-mesh and with its symmetry kept. That hardly changed the gap. DD-RSH-CAM's share of exact exchange falls from 100% at short range to 16% at long range, which is the inverse of the crystal's electronic permittivity, and is half way between at 0.4 Å.", "At each structure's end our DFT code searched for a lower electronic state, with the net spin free. The atoms were held in that search, so it can miss a state that is lower only once they have moved. For the states that count it found none more than 0.03 eV lower.", "With r²SCAN, VASP also relaxed the states that are stable or nearly so in a larger supercell, of 128 atoms whose images lie 16.1 Å apart, and corrected them likewise. That changed their energies by +0.17 eV at +3, +0.09 eV at +2, +0.03 eV at +1, +0.10 eV at 0 and +0.12 eV at −1. DD-RSH-CAM wasn't run in that cell, and its energies at those charges are given the same changes. Any other charge takes the change of the nearest one that was repeated.", "As the Fermi level rises through the gap, the defect's charge goes from +3 to +2, then +1, then 0, then −1. (+3/+2) lies 0.34 eV above the valence-band top and 2.86 eV below the conduction-band bottom. (+2/+1) lies 0.74 eV above the valence-band top and 2.46 eV below the conduction-band bottom. (+1/0) lies 2.30 eV above the valence-band top and 0.90 eV below the conduction-band bottom. (0/−1) lies 2.86 eV above the valence-band top and 0.34 eV below the conduction-band bottom.", "Counting from the valence-band top, the study from r²SCAN's energies, in HSE06's gap of 2.5 eV, has (+2/+1) at 0.36 eV; (+1/0) at 1.94 eV; (0/−1) at 2.41 eV. That puts (+2/+1) 2.14 eV, (+1/0) 0.56 eV and (0/−1) 0.08 eV below HSE06's conduction-band bottom.", "At a charge of +3, it has 4 Se at 2.52 Å, where Zn had 4 Se at 2.47 Å. At a charge of +2, with one unpaired electron and 82% of the atoms' spin on four Se and one Sb, it has 4 Se at 2.65 Å, where Zn had 4 Se at 2.47 Å. At a charge of +1, it has 4 Se at 2.68 to 2.74 Å, where Zn had 4 Se at 2.47 Å. At a charge of 0, with one unpaired electron and 56% of the atoms' spin on one Sb, it has 4 Se at 2.73 to 3.19 Å, where Zn had 4 Se at 2.47 Å, and lies 0.8 Å off the site. At a charge of −1, it has 1 Zn at 2.66 Å and 3 Se at 2.74 to 2.78 Å, where Zn had 4 Se at 2.47 Å (of which 1 Se is now 3.32 Å away), and lies 0.8 Å off the site, and one Zn atom has moved 0.8 Å towards the defect's site.", "The defect's own relaxation in DD-RSH-CAM gained 0.03 eV at +3, 0.04 eV at +2, 0.03 eV at +1, 0.02 eV at 0 and 0.06 eV at −1.", "At a charge of 0 the defect can capture a hole from the valence-band top, which frees 2.30 eV. The atoms then move, by 7.9 amu^½ Å in mass-weighted distance, and give 0.61 eV to phonons, so the emission peaks at 1.69 eV. Of that relaxation, 0.07 eV is the correction for the cell's size, mostly for the ions' polarisation beyond it. The motion and its forces are only those within the cell. By the forces that set off that motion, the phonons' mean energy is 15 meV, and so the Huang–Rhys factor is 40. That makes the band 0.23 eV wide at half its height in the cold, and 0.42 eV at 300 K. The two states' parabolas cross 1.2 eV up, which is the classical barrier to capture without light. Any error in DD-RSH-CAM's gap passes into these energies. Stiff modes rule the phonons' mean energy, so the Huang–Rhys factor is a lower bound. This hybrid's light, as it's calculated here, wasn't checked against measurement."]}, "run_times": ["HSE06 single point, with a search for lower states, in our DFT code, 2 runs (64 atoms): 81 to 235 s each on 8 vCPUs (AMD EPYC).", "HSE06 relaxation, with a search for lower states, in our DFT code, 6 runs (64 atoms): 91 to 1,106 s each on 8 vCPUs (AMD EPYC, Intel Xeon).", "HSE06 band edges of the host in our DFT code (16 atoms): 20 s on 16 vCPUs (AMD EPYC).", "HSE06 relaxation of the host's own cell in our DFT code (16 atoms): 105 s on 8 vCPUs (Intel Xeon).", "HSE06 band edges of the host in our DFT code (16 atoms): 64 s on 8 vCPUs (AMD EPYC).", "DD-RSH-CAM single point, with a search for lower states, in our DFT code, 2 runs (64 atoms): 126 to 280 s each on 8 vCPUs (AMD EPYC).", "DD-RSH-CAM relaxation, with a search for lower states, in our DFT code, 6 runs (64 atoms): 210 to 2,995 s each on 8 vCPUs (AMD EPYC, Intel Xeon).", "DD-RSH-CAM band edges of the host in our DFT code (16 atoms): 48 s on 16 vCPUs (AMD EPYC).", "DD-RSH-CAM relaxation of the host's own cell in our DFT code (16 atoms): 224 s on 8 vCPUs (Intel Xeon).", "DD-RSH-CAM band edges of the host in our DFT code (16 atoms): 260 s on 8 vCPUs (Intel Xeon).", "HSE06 single point of a reference in our DFT code, 2 runs (2 atoms): 15 to 18 s each on 8 vCPUs (AMD EPYC).", "r²SCAN single point, with a search for lower states, in our DFT code, 5 runs (64 atoms): 57 to 194 s each on 8 vCPUs (AMD EPYC, Intel Xeon).", "r²SCAN single point of a reference in our DFT code, 2 runs (2 atoms): 4 to 7 s each on 8 vCPUs (AMD EPYC).", "G₀W₀ of the host in our DFT code (16 atoms): 23 s on 16 vCPUs (AMD EPYC).", "G₀W₀ of a doped supercell in our DFT code, 2 runs (64 atoms): 111 to 113 s each on 16 vCPUs (AMD EPYC)."]}